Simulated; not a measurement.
{"property": "binding energies and charge levels of a defect pair", "host": "β-Ga₂O₃", "formula": "Ga2O3", "space_group": "C2/m", "defect": "Ca on a site of Ga next to Cl on a site of O", "symbol": "Ca_Ga–Cl_O", "method": "The defects' values and the gaps are calculated by DFT, and not measured. The main ones are the hybrid HSE06's, with PBE0's and r²SCAN's beside them where those were obtained. The program is the DFT code, a plane-wave PAW code, at 420 eV, with one mean-value k-point in each supercell. In every functional the cell is held at r²SCAN's lattice, and the host's sites and the distances between them are r²SCAN's. At each charge r²SCAN relaxed many starts in the small cell (sites, bonds made or broken, spins and random moves), and the best of those in the main cell. HSE06 then relaxed the best few at the charges that might be stable, with further starts where a carrier might settle on one atom. PBE0, whose gap is wider, relaxed HSE06's lowest states again. Charged cells have Kumagai and Oba's correction (Phys. Rev. B 89, 195205), by our own code, with the static permittivity. Band edges are the perfect crystal's in the same functional, a hybrid's from a coarse mesh plus r²SCAN's change to a fine one, and they aren't shifted to the measured gap. As a check of the size, r²SCAN's lowest structures were relaxed again in the large cell. There is no spin–orbit coupling, dispersion term or vibrational energy. Each run's spin is collinear and fixed. Open shells with no net spin were tried only on dangling bonds in a covalent crystal, or where some moments had turned over by themselves. Holes on separate anions were mostly tried only with parallel spins, so their net spin is undecided.", "known_error": "Against 60 measured levels of pairs, most of them in Si and none a deep one in an oxide, this method's HSE06 missed by 0.09 eV on average and by at most 0.42, so close levels or spins may be in the wrong order, and 14 of the 60 came out metastable or at or beyond a band's edge. Against 18 measured binding energies HSE06 missed by 0.21 eV on average and by at most 0.74, nearly always binding too strongly. Other functionals' values weren't checked against measurements. Levels in wide-gap oxides and nitrides are probably less sure, since they move with the share of exact exchange. The large cell moved about 95% of r²SCAN's levels and bindings by 0.09 eV or less, though it tends to move a layered host's further. Searching 61 defects again, with three times the random moves, found a lower state in HSE06 for 5 of them, by 0.2 to 0.5 eV, and at 7 of 183 stable charges.", "definitions": "The two parts are nearest neighbours of their kinds of site, and an interstitial lies beside its partner or on an atom beside it. A binding energy is the separate parts' energy less the pair's, so it's positive where they attract. At a fixed charge the parts share it in the cheapest way that their counted states allow, which may leave a hole (h⁺) or an electron (e⁻) to the crystal. At a given Fermi level each has its own stable charge, and electrons come and go at that level. A neutral defect is the lowest of its neutral state and its charged ones with their carriers given to the crystal, at the band's edge or self-trapped. Each charge has the lowest sites, shape and spin that were found for it, so a level may join states on unlike sites. Levels are thermodynamic. Stable charges, structures and unlabelled values are HSE06's. A level at or just beyond an edge is of a localised state, and may lie inside the real gap, above all where HSE06's is too narrow. Another functional's values are for the same charges, from its own valence band, and may lie outside its own gap. They're left out where no such state was obtained in it, or its lowest isn't counted. A state isn't counted if a carrier has over 30% of its weight spread on the far half of the atoms, so shallow, hydrogen-like levels are missing, and such a donor or acceptor shows as charged across the gap. Nor is one in which the host breaks down at an extreme charge, by joining its anions with more holes than the parts bring or by further atoms leaving their sites, though most that have a milder charge's shape do count, as do most pairs with v_O at +2. Such states weren't searched in full. A state's energy is its cell's less the perfect cell's, with its electrons exchanged at the valence band's top and no reservoir for its atoms. Its nearest atoms are in Å from its middle. An atom's moment is the spin in its share of the cell, which can be a neighbour's dangling bond's. A small v is a vacancy.", "band_gap_eV": {"HSE06": 4.18, "PBE0": 4.9, "r2SCAN": 3.03}, "binding_energies": {"at_fixed_charge": [{"reaction": "Ca_Ga(+1) + Cl_O(+1) → Ca_Ga–Cl_O(+2)", "binding_eV": {"HSE06": 0.09, "PBE0": 0.08, "r2SCAN": 0.47, "r2SCAN_in_the_large_cell": 0.53}}, {"reaction": "Ca_Ga(0) + Cl_O(+1) → Ca_Ga–Cl_O(+1)", "binding_eV": {"HSE06": 0.2, "PBE0": 0.2, "r2SCAN": 0.19, "r2SCAN_in_the_large_cell": 0.25}}, {"reaction": "Ca_Ga(-1) + Cl_O(+1) → Ca_Ga–Cl_O(0)", "binding_eV": {"HSE06": 0.49, "PBE0": 0.49, "r2SCAN": 0.49, "r2SCAN_in_the_large_cell": 0.51}}], "by_fermi_level_in_HSE06": [{"fermi_level": "the host's own trapped hole's", "reaction": "Ca_Ga(+1) + Cl_O(+1) → Ca_Ga–Cl_O(+2)", "binding_eV": {"HSE06": 0.09}}, {"fermi_level": "mid-gap", "reaction": "Ca_Ga(-1) + Cl_O(+1) → Ca_Ga–Cl_O(0)", "binding_eV": {"HSE06": 0.49}}, {"fermi_level": "the conduction band's bottom", "reaction": "Ca_Ga(-1) + Cl_O(+1) → Ca_Ga–Cl_O(0)", "binding_eV": {"HSE06": 0.49}}], "between_neutral_defects_in_HSE06": {"binding_eV": {"HSE06": 3.9}, "with_their_carriers_in_the_crystal": ["Cl_O(+1)"]}, "further_apart_in_r2SCAN": {"charge": 0, "about": "Some pairings beyond nearest neighbours, on the nearest pair's kinds of site, each relaxed once at its spin, with no search. A negative energy means that it's bound more strongly.", "pairings": [{"sites_apart_Å": 3.53, "energy_above_the_nearest_pair_eV": {"r2SCAN": 0.03}}, {"sites_apart_Å": 3.65, "energy_above_the_nearest_pair_eV": {"r2SCAN": 0.03}}, {"sites_apart_Å": 4.4, "energy_above_the_nearest_pair_eV": {"r2SCAN": 0.35}}]}}, "stable_charges_in_HSE06": [2, 1, 0], "charge_transition_levels": [{"transition": "(+2/+1)", "above_valence_band_eV": {"HSE06": 0.33, "PBE0": 0.71, "r2SCAN": -0.4, "r2SCAN_in_the_large_cell": -0.39}, "below_conduction_band_in_HSE06_eV": 3.86}, {"transition": "(+1/0)", "above_valence_band_eV": {"HSE06": 0.48, "PBE0": 0.87, "r2SCAN": -0.1, "r2SCAN_in_the_large_cell": -0.05}, "below_conduction_band_in_HSE06_eV": 3.7}], "parts_alone": {"Ca_Ga": {"stable_charges_in_HSE06": [1, 0, -1], "charge_transition_levels": [{"transition": "(+1/0)", "above_valence_band_eV": {"HSE06": 0.45, "PBE0": 0.83, "r2SCAN": -0.67, "r2SCAN_in_the_large_cell": -0.66}, "below_conduction_band_in_HSE06_eV": 3.74}, {"transition": "(0/-1)", "above_valence_band_eV": {"HSE06": 0.77, "PBE0": 1.15, "r2SCAN": 0.2, "r2SCAN_in_the_large_cell": 0.21}, "below_conduction_band_in_HSE06_eV": 3.42}]}, "Cl_O": {"stable_charges_in_HSE06": [1], "charge_transition_levels": []}}, "states": [{"method": "HSE06", "charge": 2, "stable_for_fermi_levels_eV": [0.0, 0.33], "net_spin_μB": 2, "structure": "One Ca lies 0.99 Å from a 4-fold site of Ga, with 6 O at 2.11 to 2.57 Å and 1 Cl at 2.60 Å. One Cl lies 0.34 Å from a 3-fold site of O, with 2 Ga at 2.36 Å, 1 Ca at 2.60 Å and 5 O at 2.91 to 2.95 Å. Those two atoms are 2.60 Å apart. Its largest moments, in μB, are 0.83 on O, 0.55 on O and 0.43 on O.", "energy_eV": {"HSE06": 1450.677}, "of_which_Kumagai_Oba_correction_eV": 0.72, "nearest_atoms": ["Ca 0.57 0.09 1.17", "Cl -0.57 -0.09 -1.17", "O -1.44 -0.09 1.80", "O 1.43 1.90 0.37", "O 1.23 -1.92 0.63", "Ga -0.01 1.57 -2.75", "Ga 0.02 -1.74 -2.75", "O 0.55 1.36 3.23", "O 2.80 -0.08 2.32", "O 0.56 -1.54 3.16", "O 3.28 2.97 -0.26"], "next_state_found": {"method": "HSE06", "higher_by_eV": {"HSE06": 0.1}, "net_spin_μB": 2, "structure": "One Ca lies between the sites, with 6 O at 2.10 to 2.51 Å and 1 Cl at 2.61 Å. One Cl lies 0.36 Å from a 3-fold site of O, with 2 Ga at 2.37 Å, 1 Ca at 2.61 Å and 7 O at 2.91 to 3.05 Å. A 4-fold site of Ga is empty, 1.00 Å from the Ca and 1.61 Å from the Cl. Those two atoms are 2.61 Å apart. Its largest moments, in μB, are 0.83 on O and 0.83 on O."}}, {"method": "HSE06", "charge": 1, "stable_for_fermi_levels_eV": [0.33, 0.48], "net_spin_μB": 1, "structure": "One Ca lies 0.36 Å from a 6-fold site of Ga, with 5 O at 2.11 to 2.36 Å and 1 Cl at 2.55 Å. One Cl lies 0.44 Å from a 3-fold site of O, with 2 Ga at 2.24 to 2.41 Å, 1 Ca at 2.55 Å and 3 O at 2.77 to 2.85 Å. Those two atoms are 2.55 Å apart. Its largest moments, in μB, are 0.87 on O.", "energy_eV": {"HSE06": 1451.005}, "of_which_Kumagai_Oba_correction_eV": 0.237, "nearest_atoms": ["Ca -0.47 0.84 0.83", "Cl 0.47 -0.84 -0.83", "O -2.41 0.79 0.02", "O -0.39 2.59 2.11", "O -0.39 -0.98 2.09", "Ga -0.53 -0.75 -2.83", "O 1.75 0.81 1.34", "O 0.05 2.52 -0.74", "Ga -0.32 -2.45 0.78"], "next_state_found": {"method": "HSE06", "higher_by_eV": {"HSE06": 0.06}, "net_spin_μB": 1, "structure": "One Ca lies 0.98 Å from a 4-fold site of Ga, with 6 O at 2.08 to 2.61 Å and 1 Cl at 2.62 Å. One Cl lies 0.34 Å from a 3-fold site of O, with 2 Ga at 2.34 to 2.36 Å, 1 Ca at 2.62 Å and 5 O at 2.90 to 2.94 Å. Those two atoms are 2.62 Å apart. Its largest moments, in μB, are 0.52 on O and 0.47 on O."}}, {"method": "HSE06", "charge": 0, "stable_for_fermi_levels_eV": [0.48, 4.18], "net_spin_μB": 0, "structure": "One Ca lies on a 6-fold site of Ga, with 5 O at 2.12 to 2.29 Å and 1 Cl at 2.54 Å. One Cl lies 0.49 Å from a 3-fold site of O, with 2 Ga at 2.25 to 2.40 Å, 1 Ca at 2.54 Å and 3 O at 2.75 to 2.86 Å. Those two atoms are 2.54 Å apart.", "energy_eV": {"HSE06": 1451.489}, "of_which_Kumagai_Oba_correction_eV": 0, "nearest_atoms": ["Ca -0.45 0.89 0.78", "Cl 0.45 -0.89 -0.78", "O -2.47 0.78 0.15", "O -0.42 2.56 2.18", "O 0.15 2.51 -0.60", "Ga -0.58 -0.73 -2.77", "O 1.74 0.78 1.44", "O -0.43 -0.95 2.14", "Ga -0.36 -2.44 0.85"], "next_state_found": {"method": "HSE06", "higher_by_eV": {"HSE06": 0.28}, "net_spin_μB": 0, "structure": "One Ca lies between the sites, with 6 O at 2.09 to 2.54 Å and 1 Cl at 2.66 Å. One Cl lies 0.34 Å from a 3-fold site of O, with 2 Ga at 2.34 to 2.35 Å, 1 Ca at 2.66 Å and 5 O at 2.90 to 2.95 Å. A 4-fold site of Ga is empty, 1.01 Å from the Ca and 1.65 Å from the Cl. Those two atoms are 2.66 Å apart."}}], "search": {"charges_tried": [-2, -1, 0, 1, 2, 3, 4, 5, 6], "r2SCAN_relaxations_in_the_small_cell": 690, "r2SCAN_relaxations_in_the_main_cell": 57, "HSE06_relaxations": 29}, "host_crystal": {"lattice": "relaxed in r²SCAN", "primitive_cell_Å": ["0.0000 3.0389 0.0000", "-1.3883 0.0000 5.6397", "6.1273 -1.5195 0.0024"], "atoms_Å": ["Ga 0.7000 0.0000 1.6630", "Ga 4.0390 1.5195 3.9792", "Ga 3.9246 0.0000 1.0480", "Ga 0.8144 1.5195 4.5941", "O 1.1667 0.0000 3.4363", "O 3.5723 1.5195 2.2059", "O 2.0360 0.0000 0.3591", "O 2.7030 1.5195 5.2830", "O 5.0319 0.0000 4.2674", "O -0.2929 1.5195 1.3748"], "static_permittivity_in_r2SCAN_xx_yy_zz": [10.2, 10.4, 12.2], "supercells": {"small": {"atoms": 80, "nearest_image_Å": 9.5}, "main": {"atoms": 170, "nearest_image_Å": 12.6, "matrix": [[-2, -2, -1], [-4, 1, 0], [1, -1, -2]], "k_point": [0.23, -0.188, -0.083]}, "large": {"atoms": 340, "nearest_image_Å": 16.3}}}, "notes_on_the_results": {"notes_with_values_in_HSE06_unless_they_name_another_method": ["In HSE06 the host traps a hole by itself, 0.24 eV from the band's edge, so a further one that a defect holds no more than 0.05 eV deeper isn't counted."]}, "run_times": ["search of many r²SCAN relaxations, four at a time, in the small cell, 12 runs (80 atoms): 843 to 2,744 s each on 16 vCPUs (AMD EPYC, Intel Xeon).", "r²SCAN relaxation, in the main cell, 61 runs: 52 to 634 s each on 8 vCPUs (AMD EPYC, Intel Xeon).", "HSE06 band edges, in the primitive cell (10 atoms): 16 s on 32 vCPUs (AMD EPYC).", "r²SCAN band edges, in the primitive cell, 2 runs (10 atoms): 4 to 44 s each on 32 vCPUs (AMD EPYC).", "HSE06 relaxation, in the main cell, 30 runs: 7 to 28 s each on one H100.", "r²SCAN relaxation, in the large cell: 58 s on 32 vCPUs (AMD EPYC).", "r²SCAN relaxation, in the large cell, 4 runs: 7 to 18 s each on one H100.", "PBE0 relaxation, in the main cell, 5 runs: 6 to 12 s each on one H100.", "PBE0 band edges, in the primitive cell (10 atoms): 13 s on 32 vCPUs (AMD EPYC)."]}